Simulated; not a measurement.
{"formula": "Y2Cu3Al", "space_group": "P6_3/mmc", "property": "orbital make-up of the electronic states", "method": {"name": "r²SCAN, with Löwdin's projections of the states", "program": "our DFT code", "known_error": "In our tests on 61 crystals, our DFT code and VASP agreed within 0.05 eV on a centre and 1 point on a share nine times in ten, but another choice of orbitals often changes a share by 10 to 60% of itself, and typically moves a centre by 0.1 eV, or by 0.3 for an early metal's d and 0.7 for a metal's p."}, "notes": ["Our DFT code projects the states on free atoms' orbitals, made orthogonal by Löwdin's method, and our own script averages over energy, so counts and shares are approximate.", "A shell's centre is the mean energy of the middle 80% of its filled states, over all its element's atoms, and its marks are the means around their 10% and 90% points. Its count includes its share of the bonds, so a formally empty shell has one too.", "Energies are from the Fermi level, and states are counted down to −12 eV, or −17 for Y 4d and Al 3p. A shell may have gaps between its marks, so its centre is a mean and needn't be a level. Weight in a distant band can pull a mark far out, and the centre too.", "Densities of states are of both spins, and are converged to about 5%, except beside narrow peaks and in dips. Those at the Fermi level are averaged over about 0.1 eV, so beside a steep edge they take in its tail.", "The rest of the states lies in shells that aren't named, such as most elements' outer s, or in no orbital, as between the atoms. Most metals' empty p shells aren't projected on, so their neighbours' counts and shares take in part of that weight.", "The d shell of Y is wide enough to take in part of the neighbours' states, so its weight in the filled states and at the Fermi level can be too high."], "values": {"filled_shells": {"Y 4d": {"electrons_per_atom": 2.3, "centre_eV": -2.17, "lower_mark_eV": -5.0, "upper_mark_eV": -0.3}, "Cu 3d": {"electrons_per_atom": 9.7, "centre_eV": -3.22, "lower_mark_eV": -4.0, "upper_mark_eV": -2.4}, "Al 3p": {"electrons_per_atom": 2.8, "centre_eV": -2.53, "lower_mark_eV": -5.5, "upper_mark_eV": -0.5}}, "states_at_the_fermi_level_per_eV_per_atom": 0.48, "mean_states_per_eV_per_atom_in_ranges_from_the_fermi_level": {"−1.5 to 0 eV": 0.58, "−0.3 to 0 eV": 0.49, "0 to 0.3 eV": 0.49, "0 to 1.5 eV": 0.7}, "shares_at_the_fermi_level_percent": {"Y 4d": 52, "Al 3p": 12, "Cu 3d": 9, "the rest": 26}, "states_at_the_fermi_level_per_eV_per_atom_of_its_element": {"Y 4d": 0.75, "Cu 3d": 0.091, "Al 3p": 0.36}}, "structure": {"cell": {"a": 5.397, "c": 8.334}, "sites": [["Y", "4f", "1/3", "2/3", 0.0516], ["Cu", "6h", 0.8344, 0.6688, 0.25], ["Al", "2a", 0, 0, 0]], "relaxed_in": "r²SCAN", "starting_structure": "a calculated one from the Alexandria database"}, "ground_state": {"method": "r²SCAN", "program": "our DFT code", "energy_above_hull_meV_per_atom": 40, "magnetic_order": "none"}, "notes_on_the_results": {"notes": ["Within 1.5 eV of the Fermi level the density of states, per eV and atom and averaged over about 0.1 eV, is highest (1.30) at +1.10 eV. It stays above half of that from +0.68 to +1.28 eV. Within 1.5 eV of the Fermi level it is lowest (0.36) at +1.35 eV."]}, "run_times": {"this_property": ["Our DFT code, r²SCAN single point with density of states (12 atoms, 320 k-points, 1,568-point k-mesh for the density of states): 12 s on 16 vCPUs (AMD EPYC)."]}}